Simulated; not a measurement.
{"series": "H replaced by Br, on Si(110), with one H on each top Si atom", "what_changes": "the coverage", "about": "These values are gathered from the members' own records, and the series may have further members that aren't given here. A pair of members is compared in the methods that have both. The methods disagree on it if two put it in opposite orders, each by more than any stated margin, and it's otherwise too close to tell if one is within that margin. Signs are counted likewise. A percentage is null where the mean size is within the margin. Agreement between methods doesn't show that they're right.", "quantities": [{"quantity": "the mean energy of H(surface) + HBr(g) → Br(surface) + H₂(g), in eV", "methods_and_checks": ["r²SCAN+rVV10, on the lowest structures that a search on learned potentials and DFT's relaxations found. A mean or a change counts from the starting surface. RPBE, rev-vdW-DF2 and HSE06 are single points on the r²SCAN+rVV10 structures and lattice, and of those only rev-vdW-DF2 has dispersion. The cell keeps the untreated lattice, so a modified layer can be strained. Energies have no zero-point, thermal or spin–orbit terms, and none is a barrier. Against measurements, r²SCAN+rVV10 overbound atoms on metals by a mean 12% of their bonds (28% for halogens), where RPBE erred by 5%, and its shifts of levels were off by 38%. Both missed our marks. No binding energy was checked on a semiconductor."], "members": [{"member": "0.8 per nm², or 1/6 for each (1×1) cell of the unreconstructed face", "note": "The added atoms lie on the surface, and break none of its back bonds.", "r²SCAN+rVV10": -0.89, "RPBE": -0.57, "rev-vdW-DF2": -0.89, "HSE06": -0.65}, {"member": "2.4 per nm², or 1/2 for each (1×1) cell of the unreconstructed face", "note": "The added atoms lie on the surface, and break none of its back bonds.", "r²SCAN+rVV10": -0.89, "RPBE": -0.56, "rev-vdW-DF2": -0.88, "HSE06": -0.64}, {"member": "4.8 per nm², or 1 for each (1×1) cell of the unreconstructed face", "note": "The added atoms lie on the surface, and break none of its back bonds.", "r²SCAN+rVV10": -0.84, "RPBE": -0.48, "rev-vdW-DF2": -0.83, "HSE06": -0.59}, {"member": "7.2 per nm², or 3/2 for each (1×1) cell of the unreconstructed face", "note": "Back bonds broken in the cell, besides those of the atoms that were exchanged: 3. Added atoms that lie beneath a neighbour: 0. Atoms other than H, N, O, S and halogens that lie over 1.2 Å from the starting places that they best match: 3 Si (up to 3.6 Å). New bonds among the surface's own atoms: 3 Si–Si. A structure with no broken back bond, and no added atom beneath a neighbour, is within 0.01 eV for each added atom, which is too near to rank.", "r²SCAN+rVV10": -0.72, "RPBE": -0.42, "rev-vdW-DF2": -0.71, "HSE06": -0.48}, {"member": "9.6 per nm², or 2 for each (1×1) cell of the unreconstructed face", "note": "Back bonds broken in the cell, besides those of the atoms that were exchanged: 3. Added atoms that lie beneath a neighbour: 0. Atoms other than H, N, O, S and halogens that lie over 1.2 Å from the starting places that they best match: 6 Si (up to 4.0 Å). New bonds among the surface's own atoms: 3 Si–Si.", "r²SCAN+rVV10": -0.64, "RPBE": -0.27, "rev-vdW-DF2": -0.63, "HSE06": -0.36}], "agreement": {"margin": 0.03, "all methods": {"on_each_member's_sign": {"agree": 5, "disagree": 0}, "on_each_pair's_order": {"agree": 9, "disagree": 0, "too_close_to_tell": 1}}, "RPBE against r²SCAN+rVV10": {"on_each_member's_sign": {"agree": 5, "disagree": 0}, "on_each_pair's_order": {"agree": 9, "disagree": 0, "too_close_to_tell": 1}, "mean_difference": 0.336, "mean_absolute_difference_as_percent_of_the_mean_size": 42.2, "mean_absolute_difference_in_changes_between_members_as_percent_of_their_mean_size": 26.9}, "rev-vdW-DF2 against r²SCAN+rVV10": {"on_each_member's_sign": {"agree": 5, "disagree": 0}, "on_each_pair's_order": {"agree": 9, "disagree": 0, "too_close_to_tell": 1}, "mean_difference": 0.008, "mean_absolute_difference_as_percent_of_the_mean_size": 1.0, "mean_absolute_difference_in_changes_between_members_as_percent_of_their_mean_size": 3.0}, "HSE06 against r²SCAN+rVV10": {"on_each_member's_sign": {"agree": 5, "disagree": 0}, "on_each_pair's_order": {"agree": 9, "disagree": 0, "too_close_to_tell": 1}, "mean_difference": 0.252, "mean_absolute_difference_as_percent_of_the_mean_size": 31.7, "mean_absolute_difference_in_changes_between_members_as_percent_of_their_mean_size": 13.4}}}, {"quantity": "the rise of the vacuum level over the slab's inside, in eV", "methods_and_checks": [{"for": ["0.8 per nm², or 1/6 for each (1×1) cell of the unreconstructed face", "2.4 per nm², or 1/2 for each (1×1) cell of the unreconstructed face", "4.8 per nm², or 1 for each (1×1) cell of the unreconstructed face"], "about": "r²SCAN+rVV10, on the lowest structures that a search on learned potentials and DFT's relaxations found. A mean or a change counts from the starting surface. RPBE, rev-vdW-DF2 and HSE06 are single points on the r²SCAN+rVV10 structures and lattice, and of those only rev-vdW-DF2 has dispersion. The cell keeps the untreated lattice, so a modified layer can be strained. Energies have no zero-point, thermal or spin–orbit terms, and none is a barrier. Against measurements, r²SCAN+rVV10 overbound atoms on metals by a mean 12% of their bonds (28% for halogens), where RPBE erred by 5%, and its shifts of levels were off by 38%. Both missed our marks. No binding energy was checked on a semiconductor."}, {"for": ["7.2 per nm², or 3/2 for each (1×1) cell of the unreconstructed face", "9.6 per nm², or 2 for each (1×1) cell of the unreconstructed face"], "about": "r²SCAN+rVV10, on the lowest structures that a search on learned potentials and DFT's relaxations found. A mean or a change counts from the starting surface. RPBE, rev-vdW-DF2 and HSE06 are single points on the r²SCAN+rVV10 structures and lattice, and of those only rev-vdW-DF2 has dispersion. The cell keeps the untreated lattice, so a modified layer can be strained. Energies have no zero-point, thermal or spin–orbit terms, and none is a barrier. Against measurements, r²SCAN+rVV10 overbound atoms on metals by a mean 12% of their bonds (28% for halogens), where RPBE erred by 5%, and its shifts of levels were off by 38%. Both missed our marks. No binding energy was checked on a semiconductor. A rebuilt layer's shift of levels depends on the structure that its search ended in, which all the methods share. In 76 such layers a second search moved it by a mean 22% (0.24 eV) in r²SCAN+rVV10, and by up to 2 eV, with a change of sign. It moved 78 plain overlayers' shifts by a mean 4%, and seven of those by 0.05 to 0.5 eV."}], "members": [{"member": "0.8 per nm², or 1/6 for each (1×1) cell of the unreconstructed face", "r²SCAN+rVV10": 0.17, "RPBE": 0.16, "rev-vdW-DF2": 0.17, "HSE06": 0.18}, {"member": "2.4 per nm², or 1/2 for each (1×1) cell of the unreconstructed face", "r²SCAN+rVV10": 0.46, "RPBE": 0.43, "rev-vdW-DF2": 0.44, "HSE06": 0.49}, {"member": "4.8 per nm², or 1 for each (1×1) cell of the unreconstructed face", "r²SCAN+rVV10": 0.72, "RPBE": 0.65, "rev-vdW-DF2": 0.68, "HSE06": 0.77}, {"member": "7.2 per nm², or 3/2 for each (1×1) cell of the unreconstructed face", "r²SCAN+rVV10": 0.82, "RPBE": 0.74, "rev-vdW-DF2": 0.76, "HSE06": 0.89}, {"member": "9.6 per nm², or 2 for each (1×1) cell of the unreconstructed face", "r²SCAN+rVV10": 1.0, "RPBE": 0.88, "rev-vdW-DF2": 0.92, "HSE06": 1.08}], "agreement": {"margin": 0.03, "all methods": {"on_each_member's_sign": {"agree": 5, "disagree": 0}, "on_each_pair's_order": {"agree": 10, "disagree": 0}}, "RPBE against r²SCAN+rVV10": {"on_each_member's_sign": {"agree": 5, "disagree": 0}, "on_each_pair's_order": {"agree": 10, "disagree": 0}, "mean_difference": -0.062, "mean_absolute_difference_as_percent_of_the_mean_size": 9.8, "mean_absolute_difference_in_changes_between_members_as_percent_of_their_mean_size": 13.4}, "rev-vdW-DF2 against r²SCAN+rVV10": {"on_each_member's_sign": {"agree": 5, "disagree": 0}, "on_each_pair's_order": {"agree": 10, "disagree": 0}, "mean_difference": -0.04, "mean_absolute_difference_as_percent_of_the_mean_size": 6.3, "mean_absolute_difference_in_changes_between_members_as_percent_of_their_mean_size": 9.9}, "HSE06 against r²SCAN+rVV10": {"on_each_member's_sign": {"agree": 5, "disagree": 0}, "on_each_pair's_order": {"agree": 10, "disagree": 0}, "mean_difference": 0.048, "mean_absolute_difference_as_percent_of_the_mean_size": 7.6, "mean_absolute_difference_in_changes_between_members_as_percent_of_their_mean_size": 8.9}}}, {"quantity": "the energy to take off SiBr(g), in eV", "methods_and_checks": ["r²SCAN+rVV10. Each value is one local removal from the lowest structure that a search found, with ligands from within 5 Å. What stays behind was only relaxed, so a value is an upper bound, and can jump by several eV between members with the atom that was within reach and how well its hole heals. All the methods share those structures, so their agreement doesn't make such a jump a trend in etching. None has been checked against a measurement. RPBE, rev-vdW-DF2 and HSE06 are single points on the r²SCAN+rVV10 structures and lattice, and of those only rev-vdW-DF2 has dispersion. The cell keeps the untreated lattice, so a modified layer can be strained. Energies have no zero-point, thermal or spin–orbit terms, and none is a barrier."], "members": [{"member": "0.8 per nm², or 1/6 for each (1×1) cell of the unreconstructed face", "note": "Bonds cut: 3 Si–Si. It had 1 of its 1 ligand already. Its own record lists a doubt.", "r²SCAN+rVV10": 5.72, "RPBE": 4.48, "rev-vdW-DF2": 5.23, "HSE06": 5.46}, {"member": "2.4 per nm², or 1/2 for each (1×1) cell of the unreconstructed face", "note": "Bonds cut: 3 Si–Si. It had 1 of its 1 ligand already. Its own record lists a doubt.", "r²SCAN+rVV10": 5.72, "RPBE": 4.44, "rev-vdW-DF2": 5.23, "HSE06": 5.44}, {"member": "4.8 per nm², or 1 for each (1×1) cell of the unreconstructed face", "note": "Bonds cut: 3 Si–Si. It had 1 of its 1 ligand already. Its own record lists a doubt.", "r²SCAN+rVV10": 5.46, "RPBE": 4.03, "rev-vdW-DF2": 4.94, "HSE06": 5.14}, {"member": "7.2 per nm², or 3/2 for each (1×1) cell of the unreconstructed face", "note": "Bonds cut: 3 Si–Si. It had 1 of its 1 ligand already.", "r²SCAN+rVV10": 5.61, "RPBE": 4.34, "rev-vdW-DF2": 5.22, "HSE06": 5.2}, {"member": "9.6 per nm², or 2 for each (1×1) cell of the unreconstructed face", "note": "Bonds cut: 3 Si–Si. It had 1 of its 1 ligand already. Its own record lists a doubt.", "r²SCAN+rVV10": 5.33, "RPBE": 3.92, "rev-vdW-DF2": 4.8, "HSE06": 4.98}], "agreement": {"margin": 0.03, "all methods": {"on_each_member's_sign": {"agree": 5, "disagree": 0}, "on_each_pair's_order": {"agree": 7, "disagree": 0, "too_close_to_tell": 3}}, "RPBE against r²SCAN+rVV10": {"on_each_member's_sign": {"agree": 5, "disagree": 0}, "on_each_pair's_order": {"agree": 9, "disagree": 0, "too_close_to_tell": 1}, "mean_difference": -1.33, "mean_absolute_difference_as_percent_of_the_mean_size": 23.8, "mean_absolute_difference_in_changes_between_members_as_percent_of_their_mean_size": 50.0}, "rev-vdW-DF2 against r²SCAN+rVV10": {"on_each_member's_sign": {"agree": 5, "disagree": 0}, "on_each_pair's_order": {"agree": 7, "disagree": 0, "too_close_to_tell": 3}, "mean_difference": -0.484, "mean_absolute_difference_as_percent_of_the_mean_size": 8.7, "mean_absolute_difference_in_changes_between_members_as_percent_of_their_mean_size": 29.8}, "HSE06 against r²SCAN+rVV10": {"on_each_member's_sign": {"agree": 5, "disagree": 0}, "on_each_pair's_order": {"agree": 9, "disagree": 0, "too_close_to_tell": 1}, "mean_difference": -0.324, "mean_absolute_difference_as_percent_of_the_mean_size": 5.8, "mean_absolute_difference_in_changes_between_members_as_percent_of_their_mean_size": 35.6}}}, {"quantity": "the energy to take off SiBr₂(g), in eV", "methods_and_checks": ["r²SCAN+rVV10. Each value is one local removal from the lowest structure that a search found, with ligands from within 5 Å. What stays behind was only relaxed, so a value is an upper bound, and can jump by several eV between members with the atom that was within reach and how well its hole heals. All the methods share those structures, so their agreement doesn't make such a jump a trend in etching. None has been checked against a measurement. RPBE, rev-vdW-DF2 and HSE06 are single points on the r²SCAN+rVV10 structures and lattice, and of those only rev-vdW-DF2 has dispersion. The cell keeps the untreated lattice, so a modified layer can be strained. Energies have no zero-point, thermal or spin–orbit terms, and none is a barrier."], "members": [{"member": "2.4 per nm², or 1/2 for each (1×1) cell of the unreconstructed face", "note": "Bonds cut: 3 Si–Si, 1 Si–H and 2 Si–Br. It had none of its 2 ligands, and took 2 from other atoms.", "r²SCAN+rVV10": 5.38, "RPBE": 3.93, "rev-vdW-DF2": 4.98, "HSE06": 4.93}, {"member": "4.8 per nm², or 1 for each (1×1) cell of the unreconstructed face", "note": "Bonds cut: 3 Si–Si and 1 Si–Br. It had 1 of its 2 ligands, and took 1 from other atoms. Its own record lists a doubt.", "r²SCAN+rVV10": 5.19, "RPBE": 3.43, "rev-vdW-DF2": 4.64, "HSE06": 4.76}, {"member": "7.2 per nm², or 3/2 for each (1×1) cell of the unreconstructed face", "note": "Bonds cut: 3 Si–Si and 1 Si–Br. It had 1 of its 2 ligands, and took 1 from other atoms.", "r²SCAN+rVV10": 4.62, "RPBE": 2.7, "rev-vdW-DF2": 3.97, "HSE06": 3.98}, {"member": "9.6 per nm², or 2 for each (1×1) cell of the unreconstructed face", "note": "Bonds cut: 3 Si–Si and 1 Si–Br. It had 1 of its 2 ligands, and took 1 from other atoms.", "r²SCAN+rVV10": 4.15, "RPBE": 2.11, "rev-vdW-DF2": 3.49, "HSE06": 3.43}], "agreement": {"margin": 0.03, "all methods": {"on_each_member's_sign": {"agree": 4, "disagree": 0}, "on_each_pair's_order": {"agree": 6, "disagree": 0}}, "RPBE against r²SCAN+rVV10": {"on_each_member's_sign": {"agree": 4, "disagree": 0}, "on_each_pair's_order": {"agree": 6, "disagree": 0}, "mean_difference": -1.79, "mean_absolute_difference_as_percent_of_the_mean_size": 37.1, "mean_absolute_difference_in_changes_between_members_as_percent_of_their_mean_size": 45.3}, "rev-vdW-DF2 against r²SCAN+rVV10": {"on_each_member's_sign": {"agree": 4, "disagree": 0}, "on_each_pair's_order": {"agree": 6, "disagree": 0}, "mean_difference": -0.565, "mean_absolute_difference_as_percent_of_the_mean_size": 11.7, "mean_absolute_difference_in_changes_between_members_as_percent_of_their_mean_size": 20.7}, "HSE06 against r²SCAN+rVV10": {"on_each_member's_sign": {"agree": 4, "disagree": 0}, "on_each_pair's_order": {"agree": 6, "disagree": 0}, "mean_difference": -0.56, "mean_absolute_difference_as_percent_of_the_mean_size": 11.6, "mean_absolute_difference_in_changes_between_members_as_percent_of_their_mean_size": 24.9}}}, {"quantity": "the energy to take off SiBr₄(g), in eV", "methods_and_checks": ["r²SCAN+rVV10. Each value is one local removal from the lowest structure that a search found, with ligands from within 5 Å. What stays behind was only relaxed, so a value is an upper bound, and can jump by several eV between members with the atom that was within reach and how well its hole heals. All the methods share those structures, so their agreement doesn't make such a jump a trend in etching. None has been checked against a measurement. RPBE, rev-vdW-DF2 and HSE06 are single points on the r²SCAN+rVV10 structures and lattice, and of those only rev-vdW-DF2 has dispersion. The cell keeps the untreated lattice, so a modified layer can be strained. Energies have no zero-point, thermal or spin–orbit terms, and none is a barrier."], "members": [{"member": "4.8 per nm², or 1 for each (1×1) cell of the unreconstructed face", "note": "Bonds cut: 3 Si–Si and 3 Si–Br. It had 1 of its 4 ligands, and took 3 from other atoms.", "r²SCAN+rVV10": 5.92, "RPBE": 4.02, "rev-vdW-DF2": 5.82, "HSE06": 5.31}, {"member": "7.2 per nm², or 3/2 for each (1×1) cell of the unreconstructed face", "note": "Bonds cut: 3 Si–Si and 3 Si–Br. It had 1 of its 4 ligands, and took 3 from other atoms.", "r²SCAN+rVV10": 5.27, "RPBE": 3.07, "rev-vdW-DF2": 4.7, "HSE06": 4.47}, {"member": "9.6 per nm², or 2 for each (1×1) cell of the unreconstructed face", "note": "Bonds cut: 3 Si–Br and 3 Si–Si. It had 1 of its 4 ligands, and took 3 from other atoms.", "r²SCAN+rVV10": 4.28, "RPBE": 1.65, "rev-vdW-DF2": 3.92, "HSE06": 3.25}], "agreement": {"margin": 0.03, "all methods": {"on_each_member's_sign": {"agree": 3, "disagree": 0}, "on_each_pair's_order": {"agree": 3, "disagree": 0}}, "RPBE against r²SCAN+rVV10": {"on_each_member's_sign": {"agree": 3, "disagree": 0}, "on_each_pair's_order": {"agree": 3, "disagree": 0}, "mean_difference": -2.24, "mean_absolute_difference_as_percent_of_the_mean_size": 43.5, "mean_absolute_difference_in_changes_between_members_as_percent_of_their_mean_size": 44.5}, "rev-vdW-DF2 against r²SCAN+rVV10": {"on_each_member's_sign": {"agree": 3, "disagree": 0}, "on_each_pair's_order": {"agree": 3, "disagree": 0}, "mean_difference": -0.343, "mean_absolute_difference_as_percent_of_the_mean_size": 6.7, "mean_absolute_difference_in_changes_between_members_as_percent_of_their_mean_size": 28.7}, "HSE06 against r²SCAN+rVV10": {"on_each_member's_sign": {"agree": 3, "disagree": 0}, "on_each_pair's_order": {"agree": 3, "disagree": 0}, "mean_difference": -0.813, "mean_absolute_difference_as_percent_of_the_mean_size": 15.8, "mean_absolute_difference_in_changes_between_members_as_percent_of_their_mean_size": 25.6}}}]}